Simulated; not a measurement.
{"formula": "InAs", "space_group": "F-43m", "property": "relaxed structure and ground state", "method": {"name": "RPBE", "program": "dft", "in_general": "The crystal is relaxed with density functional theory in a plane-wave PAW code, using RPBE, a GGA functional, with spin. DFT starts from a learned potential's guess (PET-MAD or PET-OMat) where that lies near the starting structure, and from the starting structure too where the guess goes far. A few collinear magnetic orders are tried wherever a moment survives, and the relaxation keeps the starting symmetry unless such an order lowers it. All this is at 0 K, for perfectly ordered crystals, without zero-point energy, spin–orbit coupling, a Hubbard U or long-range dispersion forces."}, "structure": {"cell": {"a": 6.255}, "sites": [["In", "4a", 0, 0, 0], ["As", "4c", 0.25, 0.25, 0.25]], "relaxed_in": "RPBE", "starting_structure": "a measured one from the Crystallography Open Database", "before_relaxation": {"space_group": "F-43m", "cell": {"a": 6.048}, "sites": [["In", "4a", 0, 0, 0], ["As", "4c", 0.25, 0.25, 0.25]]}}, "values": {"volume_Å3_per_atom": 30.59, "density_g_per_cm3": 5.15, "formation_energy_eV_per_atom": -0.231, "band_gap_eV": 0.0, "magnetic_order": "none"}, "measured": ["Measured at an unlisted temperature: a = 6.048 Å (Iandelli, Gazzetta Chimica Italiana 71, 58, 1941; COD 1537448). Cells that old were often given in kX units, and so may be 0.2% too short. The relaxed volume is 10.6% larger."], "notes_on_the_results": {"notes": ["Relaxed InAs: space group F-43m, 2 atoms in the primitive cell, 30.59 Å³ per atom, 5.15 g/cm³", "Neighbours: In has 4 As at 2.71 Å [InAs₄ tetrahedron]. As has 4 In at 2.71 Å.", "Formation energy: −0.231 eV per atom, from tetragonal In (space group I4/mmm) and grey As (space group R-3m).", "Magnetism: no moments survive from a start with parallel spins.", "Band gap (RPBE): none, or under 0.05 eV, as the valence and conduction bands touch or nearly do. The density of states at the Fermi level, averaged over about 0.1 eV, is under 0.02 per eV per atom."]}, "run_times": {"this_calculation": ["The learned potential PET-MAD, first guess at the structure, which DFT may not use (2 atoms): 10 s on 4 vCPUs (AMD EPYC).", "RPBE single point, 3 runs (2 atoms): from 3 s (1,024 k-points, light settings) to 5 s (6×6×6 k-mesh, spin-polarised) on 4 vCPUs (Intel Xeon), summing to 12 s.", "RPBE relaxation, 2 runs (2 atoms): 19 s (15×15×15 k-mesh, 2 steps) and 37 s (12×12×12 k-mesh, 5 steps) on 4 vCPUs (Intel Xeon).", "RPBE single point with band energies, 3 runs (2 atoms, 9×9×9 k-mesh): from 1 s (bands at 2 k-points) to 10 s (bands at 132 k-points) on 4 vCPUs (Intel Xeon), summing to 19 s.", "Together these used 6.5 vCPU-minutes."]}}